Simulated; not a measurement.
{"formula": "BaO6H4", "space_group": "P1", "property": "relaxed structure and formation energy", "method": {"name": "r²SCAN", "program": "dft", "known_error": "On oxides and halides in our tests, it missed measured formation enthalpies by 0.07 eV per atom and volumes by 1% on average. Its competing phases and elements may have used any of our builds. Put on one zero, their energies agreed within 0.13 meV per atom in nine of ten, but about one magnetic run in fifty ended in another state."}, "notes": ["DFT took every step of the relaxation. No distortion of lower symmetry was looked for, except any that an order of spins or orbitals brings, so the crystal may be unstable against one.", "The hull is built from a list of measured and predicted phases of these elements, in the same method. Most of those were relaxed by a learned potential and then loosely by DFT, which in a few left the potential's cell as it was.", "The formation energy leaves out zero-point energy, which matters with so much hydrogen.", "A label such as Ba1 counts that element's sites, in the structure's order.", "The formation energy is relative to bcc Ba, O₂ molecules and H₂ molecules.", "The gap in r²SCAN is typically 20 to 30% too narrow, by our tests."], "values": {"formation_energy_eV_per_atom": -0.968, "energy_above_hull_meV_per_atom": 218, "cohesive_energy_eV_per_atom": 3.55, "band_gap_eV": 3.6, "gap_is_direct": false, "least_direct_gap_eV": 3.69, "density_g_per_cm3": 3.38, "volume_Å3_per_atom": 10.61, "magnetic_order": "none", "dimensions_of_bonding": 3, "is_polar": true, "nearest_neighbours_Å": {"O–H": 0.98, "O–O": 1.46, "Ba–O": 2.65}, "neighbours": {"Ba1 and Ba2": "11 O at 2.65 to 2.96 Å [more O from 3.30 Å]", "O1, O2, O5, O8 and O11": "1 H at 1.02 to 1.14 Å, 1 O at 1.46 to 1.47 Å and 2 Ba at 2.75 to 2.94 Å", "O3": "1 H at 1.46 Å (bonded to another atom), 1 O at 1.47 Å and 2 Ba at 2.65 and 2.76 Å", "O4": "1 H at 0.98 Å, 1 O at 1.47 Å and 2 Ba at 2.80 and 2.86 Å", "O6 and O9": "1 H at 0.98 to 1.00 Å, 1 O at 1.46 to 1.47 Å and 1 Ba at 2.81 to 2.95 Å", "O7 and O10": "1 O at 1.47 Å and 2 Ba at 2.83 to 2.96 Å", "O12": "1 H at 1.28 Å, 1 O at 1.47 Å and 2 Ba at 2.78 and 2.89 Å", "H1": "2 O at 1.14 and 1.28 Å (175° apart)", "H2 and H7": "1 O at 1.04 to 1.05 Å, facing 1 O at 1.46 to 1.47 Å (O–H···O 170 to 171°)", "H3, H5, H6 and H8": "1 O at 0.98 to 1.03 Å, facing 1 O at 1.54 to 1.72 Å (O–H···O 157 to 173°)", "H4": "1 O at 0.98 Å, facing 1 O at 1.76 Å (O–H···O 164°)"}, "lowest_mixture_of_other_formulas": [{"formula": "Ba(OH)2·H2O", "space_group": "Pmc2_1", "share_of_atoms": 0.727, "formation_energy_eV_per_atom": -1.62, "structure_is_from": "the Materials Project"}, {"formula": "O2", "space_group": "C2/m", "share_of_atoms": 0.273, "formation_energy_eV_per_atom": -0.028, "structure_is_from": "the Materials Project"}], "energy_above_that_mixture_meV_per_atom": 218}, "measured": ["Measured on BaO2(H2O2)2 (γ): density 3.56 g/cm³.", "Measured on BaO2(H2O2)2 (γ): density 3.651 g/cm³ (X-ray)."], "structure": {"cell": {"a": 6.02, "b": 6.046, "c": 6.521, "alpha": 94.66, "beta": 89.59, "gamma": 99.31}, "sites": [["Ba", "1a", 0, 0, 0], ["Ba", "1a", 0.2749, 0.6041, 0.4462], ["O", "1a", 0.0725, 0.5544, 0.0595], ["O", "1a", 0.2215, 0.2544, 0.707], ["O", "1a", 0.1897, 0.0245, 0.3689], ["O", "1a", 0.3603, 0.1794, 0.2654], ["O", "1a", 0.3915, 0.8157, 0.8564], ["O", "1a", 0.5659, 0.9911, 0.7908], ["O", "1a", 0.6157, 0.6966, 0.1487], ["O", "1a", 0.667, 0.8982, 0.2934], ["O", "1a", 0.699, 0.5645, 0.6032], ["O", "1a", 0.8635, 0.7715, 0.5906], ["O", "1a", 0.9005, 0.4281, 0.1833], ["O", "1a", 1.005, 0.3358, 0.732], ["H", "1a", 0.0433, 0.4589, 0.902], ["H", "1a", 0.1967, 0.1477, 0.5722], ["H", "1a", 0.4725, 0.7571, 0.9741], ["H", "1a", 0.4913, 0.1018, 0.2703], ["H", "1a", 0.6663, 0.9054, 0.7039], ["H", "1a", 0.7767, 0.5249, 0.1799], ["H", "1a", 0.7639, 0.8492, 0.4094], ["H", "1a", 0.7969, 0.4527, 0.6219]], "relaxed_in": "r²SCAN", "before_relaxation": {"source": "a calculated one from the Materials Project", "space_group": "P1", "cell": {"a": 6.122, "b": 6.181, "c": 6.633, "alpha": 95.59, "beta": 93.03, "gamma": 94.37}, "sites": [["Ba", "1a", 0, 0, 0], ["Ba", "1a", 0.2885, 0.5927, 0.4473], ["O", "1a", 0.0624, 0.5476, 0.0655], ["O", "1a", 0.1935, 0.2574, 0.6986], ["O", "1a", 0.1962, 0.0146, 0.3745], ["O", "1a", 0.3644, 0.1519, 0.2783], ["O", "1a", 0.3746, 0.7803, 0.8705], ["O", "1a", 0.5322, 0.9435, 0.797], ["O", "1a", 0.5988, 0.6736, 0.163], ["O", "1a", 0.6834, 0.8854, 0.2796], ["O", "1a", 0.7262, 0.587, 0.6062], ["O", "1a", 0.8834, 0.7763, 0.578], ["O", "1a", 0.9076, 0.4281, 0.1882], ["O", "1a", 0.9697, 0.3194, 0.7433], ["H", "1a", 0.0252, 0.453, 0.9143], ["H", "1a", 0.1752, 0.1455, 0.563], ["H", "1a", 0.4715, 0.7273, 0.9964], ["H", "1a", 0.493, 0.0575, 0.2793], ["H", "1a", 0.6277, 0.8487, 0.7187], ["H", "1a", 0.7719, 0.5245, 0.1797], ["H", "1a", 0.7894, 0.8354, 0.4261], ["H", "1a", 0.8313, 0.4703, 0.6413]]}}, "notes_on_the_results": {"notes": ["Through its 11 O, each Ba shares edges with 5 Ba.", "Another structure of this formula, one from the Materials Project in space group C2/c, lies 88 meV per atom below the crystal. That structure has a formation energy of −1.056 eV per atom and 11.5 Å³ per atom, and is listed with 22 atoms in its primitive cell. On its own mesh of k-points, that structure's gap is 1.1 eV in r²SCAN.", "No moments survive from a start with parallel spins.", "The band gap is indirect, from the zone-boundary point k = (0.5, 0, −0.5) to the zone-boundary point k = (0.5, −0.5, 0). The least direct gap lies at the zone-boundary point k = (0.5, −0.5, 0). Here k is in the reciprocal axes of the conventional cell."]}, "run_times": {"relaxation_and_ground_state": ["The learned potential PET-MAD, first guess at the structure, which DFT may not use (22 atoms): 14 s on 4 vCPUs (AMD EPYC).", "r²SCAN single point, 4 runs (22 atoms): from 7 s to 40 s (both of those: 168 k-points) on 16 vCPUs, summing to 86 s.", "r²SCAN relaxation, 4 runs (22 atoms): from 4 s (36 k-points, 2 steps) to 27 s (48 k-points, 7 steps) on 16 vCPUs, summing to 47 s.", "r²SCAN single point with band energies, 2 runs (22 atoms, 48 k-points): 6 s (bands at 51 k-points) and 10 s (bands at 156 k-points) on 16 vCPUs (AMD EPYC).", "Together these used 41 vCPU-minutes."]}}